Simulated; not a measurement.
{"formula": "SrZrO3", "space_group": "Pnma", "property": "band gap's change with temperature", "method": {"name": "the non-adiabatic theory of Allen, Heine and Cardona, with r²SCAN's electrons and harmonic phonons from displaced atoms in a supercell, and a learned potential's thermal expansion", "program": "VASP 6.6.1, with our DFT code for the Born charges, the electronic permittivity and the expansion's effect on the gap; UPET 0.3.1 for the learned potentials; phonopy 4.13.0 to test the phonons; and our own scripts for the force constants, the longest polar waves, Fröhlich's estimate and the expansion", "known_error": "In our tests on tetrahedral group IV, III–V and II–VI semiconductors, 12 slopes near 300 K were typically 12% off measurement, mostly too gentle, and 15 zero-point shifts 40% off (most against the values in Miglio et al., arXiv:2011.12765), mostly too large in size, but other crystals may err far more: in LiH the method missed nearly all of the gap's measured fall from 0 to 300 K."}, "notes": ["Each shift, and each change of the cell, is from the static crystal, whose atoms are at rest. A band edge's shift is positive upward in energy. The edges' wave vectors are the ground state's, and a real or warm crystal may order its valleys otherwise. Excitons, spin–orbit coupling and the phonons' anharmonicity are left out.", "The thermal expansion is by the quasi-harmonic approximation to first order, in the learned potential PET-OMAD, on a structure that the potential relaxed and DFT didn't. Its strains are put on the cell that is given, and DFT gives their effect on the gap.", "Such potentials' expansions are typically 10 to 20% off measurement, and sometimes far more, and they often err on which axis expands more.", "The phonons were calculated in one supercell, of 80 atoms and with one wave vector for its electrons, and interpolated to a mesh of 12×10×14, with a correction for longer polar waves.", "A broadening of the levels by 20 meV leaves the polar phonons' part of the slope unsure by about 20%, and usually too steep.", "Fröhlich's binding, αħω, is what the field of the polar phonons alone would give a carrier at its band edge, and is only for comparison. Its mass is the square of the mean of √m over directions and over the edge's bands, a polar phonon's energy from the edge.", "A band edge's k is in the reciprocal vectors of the cell that is given.", "The gap at 300 K is the ground state's gap plus the shift, so it has that gap's error.", "The remaining notes are on the crystal's structure and ground state.", "The gap in r²SCAN is typically 20 to 30% too narrow, by our tests."], "caution": "Some of these results are doubtful; see the notes after them.", "structure": {"cell": {"a": 5.839, "b": 8.209, "c": 5.794}, "sites": [["Sr", "4c", 0.0303, 0.25, 0.4933], ["Zr", "4a", 0, 0, 0], ["O", "4c", 0.4814, 0.25, 0.5744], ["O", "8d", 0.2147, 0.5393, 0.7145]], "relaxed_in": "r²SCAN", "starting_structure": "a measured one from the Crystallography Open Database"}, "values": {"slope_at_300_K_meV_per_K": -0.52, "zero_point_shift_meV": -551, "shift_at_300_K_meV": -635, "change_from_0_to_300_K_meV": -84, "band_gap_at_300_K_in_r²SCAN_eV": 3.65, "by_vibrations_at_a_fixed_lattice": {"slope_at_300_K_meV_per_K": -0.42, "zero_point_shift_meV": -531, "shift_at_300_K_meV": -594}, "by_thermal_expansion": {"slope_at_300_K_meV_per_K": -0.11, "zero_point_shift_meV": -21, "shift_at_300_K_meV": -41}, "valence_edge_at_a_fixed_lattice": {"at": "a point near k = (0, 0.08, 0.12)", "slope_at_300_K_meV_per_K": 0.39, "zero_point_shift_meV": 362, "shift_at_300_K_meV": 429}, "conduction_edge_at_a_fixed_lattice": {"at": "Γ", "slope_at_300_K_meV_per_K": -0.02, "zero_point_shift_meV": -169, "shift_at_300_K_meV": -165}, "frohlich_coupling": {"hole": 7.5, "electron": 2.6}, "frohlich_binding_meV": {"hole": 553, "electron": 188}, "frohlich_mass_m_e": {"hole": 6.9, "electron": 0.8}, "mean_electronic_permittivity": 4.2, "mean_static_permittivity": 34.6, "mean_polar_phonon_meV": 73, "mean_phonon_meV": 37, "rms_displacement_along_one_axis_pm": {"O": {"0 K": 6.0, "300 K": 9.0}, "Sr": {"0 K": 4.2, "300 K": 8.6}, "Zr": {"0 K": 3.2, "300 K": 5.7}}, "volume_change_in_a_learned_potential_percent": {"0 K": 0.65, "300 K": 1.16}, "axes_change_at_300_K_in_a_learned_potential_percent": {"a": 0.12, "b": 0.55, "c": 0.49}}, "measured": ["Measured: static permittivity 38 (ceramic, 293 K).", "Measured: static permittivity 31 (ceramic, at 9 GHz, wet-process (coprecipitated) powder).", "Measured: static permittivity 30 (perovskite, ceramic)."], "ground_state": {"method": "r²SCAN", "program": "our DFT code", "energy_above_hull_meV_per_atom": 0, "band_gap_eV": 4.29, "magnetic_order": "none"}, "notes_on_the_results": {"notes": ["A second learned potential, PET-MAD, gives its own expansion, likewise of a structure that it relaxed, which moves the gap by −20 meV at 0 K and −41 meV at 300 K, with a slope of −0.106 meV/K.", "Halving that mesh moves the shifts at 0 and 300 K by 10 and 12 meV, and the slope by 0.04 meV/K.", "Another valley lies close to the valence edge, and may shift differently.", "A hole couples so strongly that it may well trap itself, which this theory leaves out.", "In VASP's runs for the vibrations, the gap between the wave vectors of the ground state's edges is 4.28 eV before any shift."]}, "run_times": {"this_property": ["Our DFT code, r²SCAN single point, 8 runs (20 atoms): from 6 s (36 k-points) to 25 s (150 k-points) on 4 vCPUs, summing to 2.3 min.", "Our DFT code, r²SCAN DFPT permittivity and Born charges with their ground state (20 atoms, 36 k-points, further k-points of its own for the field's response): 1.8 min on 4 vCPUs (Intel Xeon).", "The learned potential PET-OMAD, relaxation, and quasi-harmonic phonons in supercells (20-atom unit cell): 4.1 min on 4 vCPUs (AMD EPYC).", "Our DFT code, r²SCAN single point with band energies, 7 runs (20 atoms, 36 k-points, bands at 49 k-points): 6 to 16 s each on 16 vCPUs (AMD EPYC), summing to 63 s.", "Our DFT code, r²SCAN single point with band energies, 3 runs (20 atoms, 36 k-points): from 10 s (bands at 1 k-point) to 14 s (bands at 17 k-points) on 4 vCPUs (Intel Xeon), summing to 35 s.", "The learned potential PET-MAD, relaxation, and quasi-harmonic phonons in supercells (20-atom unit cell): 6.2 min on 4 vCPUs (AMD EPYC)."]}}